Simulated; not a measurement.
{"formula": "C13SbN2H11Br2", "space_group": "Cm", "property": "electric field gradients and quadrupole couplings", "method": {"name": "r²SCAN+rVV10", "program": "dft", "known_error": "In our tests on 74 crystals, 83 quadrupole couplings of various elements lay typically 10% from the measured ones, and within 25% four times in five, though small ones can be far off."}, "notes": ["The gradients are for atoms at rest. Vzz is the tensor's principal value of largest size. A coupling is the size of eQVzz/h, for the isotope's tabulated quadrupole moment Q (Stone, IAEA, INDC(NDS)-0833, 2021). A site's number counts its element's sites in the structure's order.", "Spin–orbit coupling is left out, which can move the gradients at and beside Sb. In our tests it moved some heavy elements' by next to nothing, and Bi's in Bi₂Se₃ by over half.", "Our tests had no ²H, and no ¹⁴N in a molecule. Where water or a CH₃, NH₃ or NH₄ group turns, a measured coupling is an average, and can be far smaller.", "The remaining notes are on the crystal's structure and ground state.", "In a crystal of molecules, the gap in r²SCAN+rVV10 was typically 35 to 45% narrower than by G₀W₀ in our tests."], "caution": "Some of these results are doubtful; see the notes after them.", "structure": {"cell": {"a": 7.69, "b": 16.562, "c": 5.508, "beta": 98.53}, "sites": [["N", "4b", 0, 0.0825, 0], ["H", "2a", 0.4899, 0, 0.9885], ["H", "4b", 0.0667, 0.1909, 0.858], ["H", "4b", 0.1468, 0.4253, 0.5983], ["H", "4b", 0.2328, 0.2961, 0.4175], ["H", "4b", 0.3589, 0.054, 0.176], ["H", "4b", 0.3944, 0.2266, 0.1164], ["C", "2a", 0.3673, 0, 0.0655], ["C", "4b", 0.2205, 0.459, 0.4788], ["C", "4b", 0.3063, 0.3303, 0.2989], ["C", "4b", 0.3105, 0.4149, 0.3133], ["C", "4b", 0.3961, 0.2917, 0.1344], ["C", "4b", 0.4088, 0.4569, 0.1558], ["C", "4b", 0.4925, 0.3374, 0.9878], ["Sb", "2a", 0.1609, 0, 0.7597], ["Br", "4b", 0.3246, 0.1426, 0.6194]], "relaxed_in": "r²SCAN+rVV10", "starting_structure": "a measured one from the Crystallography Open Database"}, "values": {"sites": {"N": {"Vzz_1e21_V_per_m2": -5.25, "asymmetry": 0.09, "isotope": "14N", "quadrupole_coupling_size_MHz": 2.59, "highest_NQR_line_MHz": 2.0}, "H1": {"Vzz_1e21_V_per_m2": 2.91, "asymmetry": 0.0, "isotope": "2H", "quadrupole_coupling_size_MHz": 0.201, "highest_NQR_line_MHz": 0.151}, "H2": {"Vzz_1e21_V_per_m2": 2.68, "asymmetry": 0.07, "isotope": "2H", "quadrupole_coupling_size_MHz": 0.186, "highest_NQR_line_MHz": 0.142}, "H3": {"Vzz_1e21_V_per_m2": 2.76, "asymmetry": 0.07, "isotope": "2H", "quadrupole_coupling_size_MHz": 0.191, "highest_NQR_line_MHz": 0.147}, "H4": {"Vzz_1e21_V_per_m2": 2.76, "asymmetry": 0.04, "isotope": "2H", "quadrupole_coupling_size_MHz": 0.191, "highest_NQR_line_MHz": 0.145}, "H5": {"Vzz_1e21_V_per_m2": 2.81, "asymmetry": 0.01, "isotope": "2H", "quadrupole_coupling_size_MHz": 0.194, "highest_NQR_line_MHz": 0.146}, "H6": {"Vzz_1e21_V_per_m2": 2.83, "asymmetry": 0.05, "isotope": "2H", "quadrupole_coupling_size_MHz": 0.196, "highest_NQR_line_MHz": 0.149}, "C1": {"Vzz_1e21_V_per_m2": 1.04, "asymmetry": 0.38}, "C2": {"Vzz_1e21_V_per_m2": 3.11, "asymmetry": 0.39}, "C3": {"Vzz_1e21_V_per_m2": 4.12, "asymmetry": 0.14}, "C4": {"Vzz_1e21_V_per_m2": 2.89, "asymmetry": 0.22}, "C5": {"Vzz_1e21_V_per_m2": 3.22, "asymmetry": 0.19}, "C6": {"Vzz_1e21_V_per_m2": -2.2, "asymmetry": 0.79}, "C7": {"Vzz_1e21_V_per_m2": 3.44, "asymmetry": 0.87}, "Sb": {"Vzz_1e21_V_per_m2": -70.3, "asymmetry": 0.06, "isotope": "121Sb", "quadrupole_coupling_size_MHz": 922, "highest_NQR_line_MHz": 277}, "Br": {"Vzz_1e21_V_per_m2": 20.3, "asymmetry": 0.19, "Vzz_axis": "towards a neighbouring Sb", "isotope": "79Br", "quadrupole_coupling_size_MHz": 151, "highest_NQR_line_MHz": 76.1}}}, "ground_state": {"method": "r²SCAN+rVV10", "program": "dft", "energy_above_hull_meV_per_atom": 202, "magnetic_order": "none"}, "notes_on_the_results": {"notes": ["By Löwdin's projections, Br's p orbital along the axis of Vzz holds 1.71 electrons, and the two across it 1.93 each on average. These counts move charge from anions to cations, so they compare only between sites with like neighbours, and to about 0.03 electron. In our tests such counts followed large changes of a gradient, but not always those of about 10%.", "Where the asymmetry is near 1, Vzz's sign and axis say little."]}, "run_times": {"this_property": ["r²SCAN+rVV10 single point with electric field gradients (29 atoms, 120 k-points): 20 s on 16 vCPUs (Intel Xeon).", "r²SCAN+rVV10 single point (29 atoms, 120 k-points): 18 s on 16 vCPUs (AMD EPYC).", "Together these used 10 vCPU-minutes."]}}